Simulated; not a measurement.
{"formula": "Zr3Ni3Bi4", "space_group": "I-43d", "property": "relaxed structure and formation energy", "method": {"name": "r²SCAN", "program": "dft", "known_error": "On compounds other than oxides and halides in our tests, it missed measured formation enthalpies by 0.06 eV per atom and volumes by 1.6% on average. Its competing phases and elements may have used any of our builds. Put on one zero, their energies agreed within 0.13 meV per atom in nine of ten, but about one magnetic run in fifty ended in another state."}, "notes": ["A learned potential took the relaxation's first steps, and DFT finished it. No distortion of lower symmetry was looked for, except any that an order of spins or orbitals brings, so the crystal may be unstable against one.", "The values with spin–orbit coupling rest on a further run, with no atom moved. All the others leave it out. In our tests on four compounds of Pb, formation energies lay 0.12 eV per atom below measured enthalpies on average without the coupling, and 0.03 below with it.", "The hull is built from a list of measured and predicted phases of these elements, in the same method. Most of those were relaxed by a learned potential and then loosely by DFT, which in a few left the potential's cell as it was.", "In our tests the cohesive energies of 22 transition metals missed by 0.4 eV per atom on average, and a compound carries its elements' errors in proportion.", "Without spin–orbit coupling, which lowers free atoms of Tl, Pb, Bi and Po, the cohesive energy is too high.", "The formation energy is relative to ω-Zr (lower in r²SCAN than its usual form), ferromagnetic fcc Ni and rhombohedral Bi.", "Our list of phases has no other structure of this formula, so none was compared.", "Without spin–orbit coupling, the gap in r²SCAN of a compound of Pb, Bi or Po can be far wider than the real one, as it is in PbTe and Bi₂Te₃.", "With spin–orbit coupling a gap in r²SCAN is usually too narrow, so it needn't be nearer the real one than the gap without."], "caution": "Some of these results are doubtful; see the notes after them.", "values": {"formation_energy_eV_per_atom": -0.376, "energy_above_hull_meV_per_atom": 65, "cohesive_energy_eV_per_atom": 4.39, "band_gap_eV": 0.57, "gap_is_direct": false, "least_direct_gap_eV": 0.76, "density_g_per_cm3": 10.58, "volume_Å3_per_atom": 20.18, "magnetic_order": "none", "formation_energy_with_spin_orbit_eV_per_atom": -0.328, "band_gap_with_spin_orbit_eV": 0.45, "least_direct_gap_with_spin_orbit_eV": 0.62, "dimensions_of_bonding": 3, "is_polar": false, "nearest_neighbours_Å": {"Ni–Bi": 2.6, "Zr–Ni": 2.85}, "neighbours": {"Zr": "4 Ni at 2.85 Å and 8 Bi (4 at 3.22 and 4 at 3.23 Å)", "Ni": "4 Bi at 2.60 Å and 4 Zr at 2.85 Å", "Bi": "3 Ni at 2.60 Å and 6 Zr (3 at 3.22 and 3 at 3.23 Å)"}, "shortest_distances_of_other_pairs_Å": {"Bi–Bi": 3.47}, "lowest_mixture_of_other_formulas": [{"formula": "Zr3Ni4Bi4", "space_group": "I-42m", "share_of_atoms": 0.825, "formation_energy_eV_per_atom": -0.445, "structure_is_from": "OQMD"}, {"formula": "ZrBi", "space_group": "Cmcm", "share_of_atoms": 0.1, "formation_energy_eV_per_atom": -0.477, "structure_is_from": "the Materials Project"}, {"formula": "ZrBi2", "space_group": "Pnnm", "share_of_atoms": 0.075, "formation_energy_eV_per_atom": -0.353, "structure_is_from": "the Materials Project"}], "energy_above_that_mixture_meV_per_atom": 65}, "structure": {"cell": {"a": 9.31}, "sites": [["Zr", "12a", 0.375, 0, 0.25], ["Ni", "12b", 0.875, 0, 0.25], ["Bi", "16c", 0.0837, 0.0837, 0.0837]], "relaxed_in": "r²SCAN", "before_relaxation": {"source": "a calculated one from the Open Quantum Materials Database", "space_group": "I-43d", "cell": {"a": 9.372}, "sites": [["Zr", "12a", 0.375, 0, 0.25], ["Ni", "12b", 0.875, 0, 0.25], ["Bi", "16c", 0.0849, 0.0849, 0.0849]]}}, "notes_on_the_results": {"notes": ["With a gap as narrow as this crystal's, r²SCAN can put the wrong valley lowest, as it does in Ge.", "The relaxed crystal is itself among the listed phases, one built by analogy with a form of Zr₃Ni₃Sb₄.", "No moments survive from a start with parallel spins.", "The band gap is indirect, from a point near k = (0.4, 0, 0) to Γ. At their nearest, the two edges' k-points lie 0.27 Å⁻¹ apart. The least direct gap lies at a point near k = (0.29, 0, 0). Here k is in the reciprocal axes of the conventional cell.", "Spin–orbit coupling changes the gap by at most a third, and on average narrows the direct gaps by under a third of the least one, so the bands are taken not to be inverted by it. Its band edges weren't searched for again with spin–orbit coupling, so its gap with that may be too wide."]}, "run_times": {"relaxation_and_ground_state": ["The learned potential PET-OMat, first guess at the structure, which DFT may not use (20 atoms): 15 s on 4 vCPUs (Intel Xeon).", "r²SCAN single point, 4 runs (20 atoms): from 12 s (3×3×3 k-mesh) to 25 s (128 k-points) on 4 vCPUs (AMD EPYC), summing to 76 s.", "r²SCAN relaxation (20 atoms, 4×4×4 k-mesh, 4 steps): 10 s on 16 vCPUs (AMD EPYC).", "r²SCAN single point with band energies, 2 runs (20 atoms, 4×4×4 k-mesh): 10 s (bands at 33 k-points) and 21 s (bands at 34 k-points) on 16 vCPUs (AMD EPYC).", "r²SCAN+SOC single point with band energies (20 atoms, 3×3×3 k-mesh, bands at 10 k-points): 25 s on 16 vCPUs (AMD EPYC).", "Together these used 24 vCPU-minutes."]}}